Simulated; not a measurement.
{"formula": "CsIF4", "space_group": "I4/mcm", "property": "band gap", "method": {"name": "HSE06, without phonons or spin–orbit coupling, but for the values that name the coupling", "program": "dft"}, "notes": ["The change that spin–orbit coupling makes to the gap is from HSE06 made self-consistent with it.", "Coordinates of k are in the reciprocal axes of the conventional cell."], "values": {"band_gap_eV": 4.66, "gap_type": "indirect", "valence_top_at": "Γ", "conduction_bottom_at": "zone-boundary point k = (0, 0, 1)", "least_direct_gap_eV": 4.73, "least_direct_gap_at": "zone-boundary point k = (0, 0, 1)", "band_gap_with_spin_orbit_eV": 4.63, "least_direct_gap_with_spin_orbit_eV": 4.68}, "structure": {"cell": {"a": 6.83, "c": 12.318}, "sites": [["Cs", "4a", 0, 0, 0.25], ["I", "4d", 0, 0.5, 0], ["F", "16l", 0.1487, 0.6487, 0.1175]], "relaxed_in": "r²SCAN", "starting_structure": "a calculated one, made by putting other elements into a structure from the Materials Project or the Crystallography Open Database and relaxing it with the learned potential PET-OMat"}, "ground_state": {"method": "r²SCAN", "program": "dft", "energy_above_hull_meV_per_atom": 0, "band_gap_eV": 3.61, "band_gap_with_spin_orbit_eV": 3.56, "magnetic_order": "none"}, "notes_on_the_results": {"on_the_method": {"known_error": "In our tests on ten ionic halides to which it gave 4 to 6 eV, HSE06 was 1.1 to 2.6 eV narrower than the measured band gap."}}, "run_times": {"this_property": ["HSE06 single point with band energies (12 atoms, 16 k-points, bands at 4 k-points): 8 s on 16 vCPUs (Intel Xeon).", "HSE06 single point (12 atoms, 16 k-points): 5 s on 16 vCPUs (AMD EPYC).", "HSE06+SOC single point (12 atoms, 16 k-points): 17 s on 16 vCPUs (AMD EPYC).", "Together these used 8.0 vCPU-minutes."]}}